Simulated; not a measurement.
{"material": "amorphous La₀.₉Zr₀.₁O₁.₁₃N₀.₂₈ on GaN", "family": "amorphous insulators on GaN and silicon carbide", "design": {"channel": "GaN", "host": "La", "guest": "Zr", "share": 0.1, "nitrogen": 0.2}, "what": "one periodic stack of amorphous La₀.₉Zr₀.₁O₁.₁₃N₀.₂₈ and GaN(0001), with two interfaces", "formula": "Ga120La37Zr4H18N133O53", "method": "Quenched from the melt with the learned potential PET-MAD, and partly relaxed in r²SCAN with the channel's inner planes held. The barriers use this stack's line-up, HSE06 edges for the channel, and dielectric-dependent PBE0 edges for the vibrating glass. The channel is two mirrored halves, whose backs are capped with hydrogen and face each other across a gap.", "check_against_measurements": {"summary": "Barriers for holes were compared with 18 photoemission values from three groups, mostly of simple oxides on GaN. A change of insulator within one group's values was 0.63 eV off, against 1.03 eV for predicting no change, but among the metal oxides alone it was hardly better than predicting no change. Barriers for electrons failed the same check (1.6 eV off, no better than no change), and oxynitrides, the interface's own dipole and the other properties are unchecked.", "properties": {"barrier for holes": {"bar": "missed, with an error in a change of 0.63 eV, where 0.5 was allowed and predicting no change gives 1.03", "least_change_taken_as_resolved": "0.65 eV"}}, "failed": {"barrier for electrons": "an error in a change of 1.63 eV, against a bar of 0.50 and 1.60 for predicting no change"}}, "known_limit": "Against 12 measured cases on GaN and SiC, ten of this method's conduction edges were within about 0.8 eV, as often high as low. MgO's was about 3 eV too low, and that of an oxide of Al and Ti 1.5 eV too high. So a change in the barrier for electrons between insulators was no better than predicting none.", "caveats": ["By our own rule, a cell is partly crystallised if its cations' strongest Bragg peak is over half a perfect crystal's. Glassy ones have 0.15 to 0.4 of it, and some lie between.", "The hybrid's gaps of these glasses can miss those of real films by about 2 eV either way. Silica's is 9.9 eV against a measured 8.9 (Afanas'ev and Stesmans, 2000), and MgO's barriers on GaN are 2.3 eV for holes and 0.1 for electrons, against a measured 1.2 and 2.8 (Supardan and colleagues, 2019)."], "against_photoemission": "This very pair wasn't compared. In the check's La₂O₃ on GaN, the barrier for holes is 0.97 eV below one group's measured value. Nitrogen moves the valence edge, and this design may miss by another amount.", "quench_ps": 13.8, "partly_crystallised": false, "strongest_bragg_peak_of_the_cations": 0.382, "barriers_ev": {"electrons": 0.876, "holes": -0.391}, "r2scan_gap_at_one_k_point_ev": 1.346, "largest_force_left_ev_angstrom": 0.52, "structure_from_learned_potential": {"lattice_angstrom": [[9.567, 5.524, 0.0], [-9.567, 5.524, 0.0], [0.0, 0.0, 49.417]], "sites_fractional": [["Ga", 0.9745, 0.4877, 0.5673], ["Ga", 0.1718, 0.8145, 0.5681], ["Ga", 0.0091, 0.9921, 0.5701], ["Ga", 0.1665, 0.348, 0.5686], ["Ga", 0.3184, 0.6794, 0.5674], ["Ga", 0.3359, 0.1682, 0.569], ["Ga", 0.5028, 0.4987, 0.5697], ["Ga", 0.6555, 0.8303, 0.5669], ["Ga", 0.4992, 0.0046, 0.5699], ["Ga", 0.6862, 0.3392, 0.5674], ["Ga", 0.8339, 0.6683, 0.5585], ["Ga", 0.8324, 0.1537, 0.5717], ["N", 0.1449, 0.6458, 0.5518], ["N", 0.3292, 0.9972, 0.5561], ["N", 0.1684, 0.1742, 0.5572], ["N", 0.3385, 0.5115, 0.5569], ["N", 0.494, 0.8383, 0.5543], ["N", 0.5074, 0.3332, 0.5565], ["N", 0.6642, 0.666, 0.5547], ["N", 0.8363, 0.9907, 0.5563], ["N", 0.6704, 0.1635, 0.5558], ["N", 0.8292, 0.5031, 0.5499], ["N", 0.0086, 0.8297, 0.5542], ["N", 0.9911, 0.3272, 0.5562], ["Ga", 0.1639, 0.6642, 0.5137], ["Ga", 0.3336, 1.0, 0.5159], ["Ga", 0.167, 0.168, 0.5163], ["Ga", 0.334, 0.5019, 0.5161], ["Ga", 0.499, 0.8346, 0.5151], ["Ga", 0.5017, 0.3334, 0.516], ["Ga", 0.664, 0.6664, 0.5143], ["Ga", 0.8344, 0.9997, 0.5163], ["Ga", 0.6673, 0.1653, 0.516], ["Ga", 0.8335, 0.4987, 0.512], ["Ga", 0.0036, 0.8355, 0.5142], ["Ga", 0.9984, 0.3322, 0.5159], ["N", 0.0, 0.5, 0.5023], ["N", 0.1667, 0.8333, 0.5023], ["N", 0.0, 0.0, 0.5023], ["N", 0.1667, 0.3333, 0.5023], ["N", 0.3333, 0.6667, 0.5023], ["N", 0.3333, 0.1667, 0.5023], ["N", 0.5, 0.5, 0.5023], ["N", 0.6667, 0.8333, 0.5023], ["N", 0.5, 0.0, 0.5023], ["N", 0.6667, 0.3333, 0.5023], ["N", 0.8333, 0.6667, 0.5023], ["N", 0.8333, 0.1667, 0.5023], ["Ga", 0.0, 0.5, 0.4627], ["Ga", 0.1667, 0.8333, 0.4627], ["Ga", 0.0, 0.0, 0.4627], ["Ga", 0.1667, 0.3333, 0.4627], ["Ga", 0.3333, 0.6667, 0.4627], ["Ga", 0.3333, 0.1667, 0.4627], ["Ga", 0.5, 0.5, 0.4627], ["Ga", 0.6667, 0.8333, 0.4627], ["Ga", 0.5, 0.0, 0.4627], ["Ga", 0.6667, 0.3333, 0.4627], ["Ga", 0.8333, 0.6667, 0.4627], ["Ga", 0.8333, 0.1667, 0.4627], ["N", 0.1667, 0.6667, 0.4497], ["N", 0.3333, 1.0, 0.4497], ["N", 0.1667, 0.1667, 0.4497], ["N", 0.3333, 0.5, 0.4497], ["N", 0.5, 0.8333, 0.4497], ["N", 0.5, 0.3333, 0.4497], ["N", 0.6667, 0.6667, 0.4497], ["N", 0.8333, 1.0, 0.4497], ["N", 0.6667, 0.1667, 0.4497], ["N", 0.8333, 0.5, 0.4497], ["N", 0.0, 0.8333, 0.4497], ["N", 1.0, 0.3333, 0.4497], ["Ga", 0.1667, 0.6667, 0.4101], ["Ga", 0.3333, 1.0, 0.4101], ["Ga", 0.1667, 0.1667, 0.4101], ["Ga", 0.3333, 0.5, 0.4101], ["Ga", 0.5, 0.8333, 0.4101], ["Ga", 0.5, 0.3333, 0.4101], ["Ga", 0.6667, 0.6667, 0.4101], ["Ga", 0.8333, 1.0, 0.4101], ["Ga", 0.6667, 0.1667, 0.4101], ["Ga", 0.8333, 0.5, 0.4101], ["Ga", 0.0, 0.8333, 0.4101], ["Ga", 1.0, 0.3333, 0.4101], ["N", 0.0, 0.5, 0.3971], ["N", 0.1667, 0.8333, 0.3971], ["N", 0.0, 0.0, 0.3971], ["N", 0.1667, 0.3333, 0.3971], ["N", 0.3333, 0.6667, 0.3971], ["N", 0.3333, 0.1667, 0.3971], ["N", 0.5, 0.5, 0.3971], ["N", 0.6667, 0.8333, 0.3971], ["N", 0.5, 0.0, 0.3971], ["N", 0.6667, 0.3333, 0.3971], ["N", 0.8333, 0.6667, 0.3971], ["N", 0.8333, 0.1667, 0.3971], ["Ga", 0.0, 0.5, 0.3575], ["Ga", 0.1667, 0.8333, 0.3575], ["Ga", 0.0, 0.0, 0.3575], ["Ga", 0.1667, 0.3333, 0.3575], ["Ga", 0.3333, 0.6667, 0.3575], ["Ga", 0.3333, 0.1667, 0.3575], ["Ga", 0.5, 0.5, 0.3575], ["Ga", 0.6667, 0.8333, 0.3575], ["Ga", 0.5, 0.0, 0.3575], ["Ga", 0.6667, 0.3333, 0.3575], ["Ga", 0.8333, 0.6667, 0.3575], ["Ga", 0.8333, 0.1667, 0.3575], ["N", 0.1667, 0.6667, 0.3446], ["N", 0.3333, 1.0, 0.3446], ["N", 0.1667, 0.1667, 0.3446], ["N", 0.3333, 0.5, 0.3446], ["N", 0.5, 0.8333, 0.3446], ["N", 0.5, 0.3333, 0.3446], ["N", 0.6667, 0.6667, 0.3446], ["N", 0.8333, 1.0, 0.3446], ["N", 0.6667, 0.1667, 0.3446], ["N", 0.8333, 0.5, 0.3446], ["N", 0.0, 0.8333, 0.3446], ["N", 1.0, 0.3333, 0.3446], ["H", 0.3333, 1.0, 0.324], ["H", 0.1667, 0.1667, 0.324], ["H", 0.3333, 0.5, 0.324], ["H", 0.5, 0.8333, 0.324], ["H", 0.6667, 0.6667, 0.324], ["H", 0.6667, 0.1667, 0.324], ["H", 0.8333, 0.5, 0.324], ["H", 0.0, 0.8333, 0.324], ["H", 1.0, 0.3333, 0.324], ["Ga", 0.0093, 0.4977, 0.9984], ["Ga", 0.1734, 0.8318, 0.9987], ["Ga", 0.0013, 0.9987, 0.9982], ["Ga", 0.1837, 0.3326, 0.999], ["Ga", 0.3471, 0.6743, 0.9994], ["Ga", 0.3408, 0.1635, 0.998], ["Ga", 0.471, 0.4826, 0.9984], ["Ga", 0.6701, 0.8351, 0.0065], ["Ga", 0.5042, 0.0072, 0.0082], ["Ga", 0.6671, 0.3358, 0.008], ["Ga", 0.8311, 0.6649, 0.9976], ["Ga", 0.8283, 0.1635, 0.9959], ["N", 0.1736, 0.6661, 0.012], ["N", 0.334, 0.9991, 0.0142], ["N", 0.1728, 0.1613, 0.0123], ["N", 0.3305, 0.5068, 0.0157], ["N", 0.5061, 0.8409, 0.0146], ["N", 0.4995, 0.3347, 0.0134], ["N", 0.6557, 0.6574, 0.0101], ["N", 0.835, 0.0028, 0.0133], ["N", 0.6713, 0.172, 0.0154], ["N", 0.8389, 0.5012, 0.0118], ["N", 0.0001, 0.8278, 0.0118], ["N", 0.0043, 0.3255, 0.0102], ["Ga", 0.1679, 0.6666, 0.0518], ["Ga", 0.3305, 0.9999, 0.0536], ["Ga", 0.1671, 0.166, 0.0519], ["Ga", 0.3323, 0.5005, 0.0536], ["Ga", 0.4988, 0.8318, 0.0546], ["Ga", 0.4972, 0.3331, 0.0534], ["Ga", 0.6651, 0.6631, 0.0523], ["Ga", 0.8362, 0.0029, 0.0529], ["Ga", 0.6694, 0.1673, 0.0549], ["Ga", 0.8372, 0.503, 0.0528], ["Ga", 0.0006, 0.8334, 0.0515], ["Ga", 0.0015, 0.3321, 0.0509], ["N", 0.0, 0.5, 0.0655], ["N", 0.1667, 0.8333, 0.0655], ["N", 0.0, 0.0, 0.0655], ["N", 0.1667, 0.3333, 0.0655], ["N", 0.3333, 0.6667, 0.0655], ["N", 0.3333, 0.1667, 0.0655], ["N", 0.5, 0.5, 0.0655], ["N", 0.6667, 0.8333, 0.0655], ["N", 0.5, 0.0, 0.0655], ["N", 0.6667, 0.3333, 0.0655], ["N", 0.8333, 0.6667, 0.0655], ["N", 0.8333, 0.1667, 0.0655], ["Ga", 0.0, 0.5, 0.1051], ["Ga", 0.1667, 0.8333, 0.1051], ["Ga", 0.0, 0.0, 0.1051], ["Ga", 0.1667, 0.3333, 0.1051], ["Ga", 0.3333, 0.6667, 0.1051], ["Ga", 0.3333, 0.1667, 0.1051], ["Ga", 0.5, 0.5, 0.1051], ["Ga", 0.6667, 0.8333, 0.1051], ["Ga", 0.5, 0.0, 0.1051], ["Ga", 0.6667, 0.3333, 0.1051], ["Ga", 0.8333, 0.6667, 0.1051], ["Ga", 0.8333, 0.1667, 0.1051], ["N", 0.1667, 0.6667, 0.1181], ["N", 0.3333, 1.0, 0.1181], ["N", 0.1667, 0.1667, 0.1181], ["N", 0.3333, 0.5, 0.1181], ["N", 0.5, 0.8333, 0.1181], ["N", 0.5, 0.3333, 0.1181], ["N", 0.6667, 0.6667, 0.1181], ["N", 0.8333, 1.0, 0.1181], ["N", 0.6667, 0.1667, 0.1181], ["N", 0.8333, 0.5, 0.1181], ["N", 0.0, 0.8333, 0.1181], ["N", 1.0, 0.3333, 0.1181], ["Ga", 0.1667, 0.6667, 0.1577], ["Ga", 0.3333, 1.0, 0.1577], ["Ga", 0.1667, 0.1667, 0.1577], ["Ga", 0.3333, 0.5, 0.1577], ["Ga", 0.5, 0.8333, 0.1577], ["Ga", 0.5, 0.3333, 0.1577], ["Ga", 0.6667, 0.6667, 0.1577], ["Ga", 0.8333, 1.0, 0.1577], ["Ga", 0.6667, 0.1667, 0.1577], ["Ga", 0.8333, 0.5, 0.1577], ["Ga", 0.0, 0.8333, 0.1577], ["Ga", 1.0, 0.3333, 0.1577], ["N", 0.0, 0.5, 0.1706], ["N", 0.1667, 0.8333, 0.1706], ["N", 0.0, 0.0, 0.1706], ["N", 0.1667, 0.3333, 0.1706], ["N", 0.3333, 0.6667, 0.1706], ["N", 0.3333, 0.1667, 0.1706], ["N", 0.5, 0.5, 0.1706], ["N", 0.6667, 0.8333, 0.1706], ["N", 0.5, 0.0, 0.1706], ["N", 0.6667, 0.3333, 0.1706], ["N", 0.8333, 0.6667, 0.1706], ["N", 0.8333, 0.1667, 0.1706], ["Ga", 0.0, 0.5, 0.2102], ["Ga", 0.1667, 0.8333, 0.2102], ["Ga", 0.0, 0.0, 0.2102], ["Ga", 0.1667, 0.3333, 0.2102], ["Ga", 0.3333, 0.6667, 0.2102], ["Ga", 0.3333, 0.1667, 0.2102], ["Ga", 0.5, 0.5, 0.2102], ["Ga", 0.6667, 0.8333, 0.2102], ["Ga", 0.5, 0.0, 0.2102], ["Ga", 0.6667, 0.3333, 0.2102], ["Ga", 0.8333, 0.6667, 0.2102], ["Ga", 0.8333, 0.1667, 0.2102], ["N", 0.1667, 0.6667, 0.2232], ["N", 0.3333, 1.0, 0.2232], ["N", 0.1667, 0.1667, 0.2232], ["N", 0.3333, 0.5, 0.2232], ["N", 0.5, 0.8333, 0.2232], ["N", 0.5, 0.3333, 0.2232], ["N", 0.6667, 0.6667, 0.2232], ["N", 0.8333, 1.0, 0.2232], ["N", 0.6667, 0.1667, 0.2232], ["N", 0.8333, 0.5, 0.2232], ["N", 0.0, 0.8333, 0.2232], ["N", 1.0, 0.3333, 0.2232], ["H", 0.3333, 1.0, 0.2438], ["H", 0.1667, 0.1667, 0.2438], ["H", 0.3333, 0.5, 0.2438], ["H", 0.5, 0.8333, 0.2438], ["H", 0.6667, 0.6667, 0.2438], ["H", 0.6667, 0.1667, 0.2438], ["H", 0.8333, 0.5, 0.2438], ["H", 0.0, 0.8333, 0.2438], ["H", 1.0, 0.3333, 0.2438], ["O", 0.8744, 0.519, 0.9008], ["La", 0.1503, 0.1816, 0.6249], ["La", 0.5701, 0.8708, 0.7401], ["La", 0.0469, 0.9407, 0.6833], ["O", 0.1419, 0.2969, 0.7963], ["La", 0.3947, 0.887, 0.8207], ["O", 0.2102, 0.8468, 0.9627], ["O", 0.1591, 0.7438, 0.8024], ["O", 0.0741, 0.0958, 0.843], ["O", 0.696, 0.131, 0.7314], ["Zr", 0.9667, 0.1637, 0.8186], ["O", 0.1236, 0.6234, 0.7191], ["N", 0.8608, 0.0396, 0.7874], ["O", 0.1698, 0.3903, 0.6064], ["La", 0.6128, 0.6726, 0.9377], ["O", 0.4208, 0.1593, 0.964], ["O", 0.9681, 0.0813, 0.6603], ["N", 0.0431, 0.9565, 0.6069], ["La", 0.3405, 0.3156, 0.6871], ["La", 0.7205, 0.171, 0.7813], ["O", 0.5121, 0.4979, 0.6075], ["O", 0.0799, 0.7892, 0.8602], ["O", 0.4042, 0.5279, 0.9119], ["O", 0.8403, 0.7427, 0.8261], ["La", 0.9493, 0.5995, 0.6883], ["O", 0.2219, 0.5026, 0.8571], ["La", 0.6072, 0.7058, 0.6847], ["La", 0.8983, 0.8927, 0.7491], ["O", 0.6528, 0.89, 0.9203], ["O", 0.0113, 0.4934, 0.9613], ["O", 0.6588, 0.1928, 0.9078], ["N", 0.0401, 0.9781, 0.9027], ["La", 0.5777, 0.3305, 0.6257], ["O", 0.5396, 0.9223, 0.7836], ["O", 0.0531, 0.0976, 0.7202], ["O", 0.0405, 0.4431, 0.6751], ["La", 0.6937, 0.1552, 0.8606], ["La", 0.8189, 0.8605, 0.627], ["O", 0.2525, 0.1126, 0.6607], ["N", 0.6556, 0.7274, 0.7614], ["Zr", 0.399, 0.2918, 0.939], ["La", 0.1136, 0.7497, 0.7545], ["O", 0.8972, 0.6614, 0.7733], ["La", 0.5981, 0.4476, 0.8829], ["La", 0.0679, 0.5828, 0.8754], ["O", 0.1432, 0.9897, 0.7701], ["N", 0.2636, 0.7499, 0.5999], ["La", 0.8926, 0.1486, 0.6978], ["La", 0.0253, 0.8286, 0.94], ["La", 0.6376, 0.4999, 0.7548], ["La", 0.2259, 0.2357, 0.756], ["La", 0.5475, 0.0071, 0.937], ["Zr", 0.2334, 0.5454, 0.6978], ["La", 0.0869, 0.9136, 0.8149], ["La", 0.3896, 0.6113, 0.6227], ["La", 0.7942, 0.3904, 0.9381], ["O", 0.5957, 0.4355, 0.9331], ["La", 0.2645, 0.9908, 0.8809], ["N", 0.8073, 0.4073, 0.6004], ["La", 0.8652, 0.5431, 0.8137], ["N", 0.7171, 0.2046, 0.6579], ["O", 0.8205, 0.7453, 0.6659], ["O", 0.7634, 0.9155, 0.7117], ["O", 0.4282, 0.3889, 0.7848], ["O", 0.7921, 0.0154, 0.8478], ["O", 0.4595, 0.9368, 0.8695], ["O", 0.5104, 0.0456, 0.6082], ["N", 0.838, 0.1253, 0.6103], ["O", 0.4197, 0.404, 0.8473], ["O", 0.6248, 0.8673, 0.6547], ["La", 0.9127, 0.0889, 0.9299], ["O", 0.6885, 0.387, 0.8467], ["O", 0.4744, 0.7252, 0.8315], ["O", 0.7593, 0.4591, 0.718], ["N", 0.3646, 0.5309, 0.6672], ["O", 0.2187, 0.3894, 0.7193], ["O", 0.421, 0.7113, 0.7108], ["O", 0.3063, 0.0437, 0.8348], ["O", 0.6141, 0.8039, 0.6033], ["O", 0.9904, 0.787, 0.7199], ["O", 0.8127, 0.6548, 0.9606], ["La", 0.6854, 0.8196, 0.8064], ["O", 0.6736, 0.6831, 0.8901], ["La", 0.2517, 0.9235, 0.627], ["La", 0.3269, 0.4915, 0.8159], ["N", 0.3224, 0.3798, 0.9687], ["O", 0.0721, 0.3223, 0.9119], ["O", 0.8838, 0.2927, 0.8222], ["O", 0.4395, 0.2919, 0.7274], ["La", 0.8787, 0.8687, 0.8696], ["La", 0.2065, 0.2904, 0.8787], ["La", 0.4523, 0.7154, 0.8795], ["O", 0.1205, 0.7946, 0.6631], ["O", 0.4243, 0.6989, 0.9646], ["O", 0.5781, 0.1187, 0.8196], ["N", 0.9838, 0.9948, 0.9614], ["La", 0.485, 0.2713, 0.8183], ["O", 0.3491, 0.1786, 0.6068], ["Zr", 0.6563, 0.0399, 0.6322], ["O", 0.69, 0.3739, 0.7872], ["La", 0.9436, 0.3567, 0.63], ["La", 0.6154, 0.251, 0.7016], ["La", 0.222, 0.5257, 0.9388], ["N", 0.751, 0.1402, 0.961], ["N", 0.3624, 0.2303, 0.8995], ["O", 0.5567, 0.3781, 0.6692], ["O", 0.2485, 0.6927, 0.9037]]}, "structure_after_r2scan": {"lattice_angstrom": [[9.567, 5.524, 0.0], [-9.567, 5.524, 0.0], [0.0, 0.0, 49.417]], "sites_fractional": [["Ga", 0.9734, 0.488, 0.5689], ["Ga", 0.1728, 0.815, 0.5683], ["Ga", 0.9989, 0.9857, 0.5704], ["Ga", 0.1673, 0.3498, 0.5688], ["Ga", 0.3186, 0.6805, 0.5677], ["Ga", 0.332, 0.1671, 0.5693], ["Ga", 0.5065, 0.5031, 0.5704], ["Ga", 0.6558, 0.8366, 0.5657], ["Ga", 0.4984, 0.0049, 0.5699], ["Ga", 0.6873, 0.3407, 0.5676], ["Ga", 0.8363, 0.6678, 0.5585], ["Ga", 0.8348, 0.1576, 0.5717], ["N", 0.1447, 0.6453, 0.552], ["N", 0.3295, 0.9986, 0.5559], ["N", 0.1635, 0.1714, 0.5576], ["N", 0.3408, 0.5129, 0.557], ["N", 0.4917, 0.8387, 0.5536], ["N", 0.5064, 0.3345, 0.5572], ["N", 0.6675, 0.6703, 0.555], ["N", 0.8352, 0.9937, 0.5553], ["N", 0.6706, 0.1647, 0.5557], ["N", 0.8296, 0.5028, 0.5497], ["N", 0.0097, 0.8306, 0.554], ["N", 0.9929, 0.3302, 0.556], ["Ga", 0.1634, 0.6638, 0.5142], ["Ga", 0.3336, 0.0001, 0.5161], ["Ga", 0.1661, 0.1677, 0.5168], ["Ga", 0.3343, 0.5024, 0.5165], ["Ga", 0.4981, 0.8346, 0.5149], ["Ga", 0.5016, 0.3335, 0.5166], ["Ga", 0.6644, 0.6668, 0.5145], ["Ga", 0.8347, 0.0008, 0.516], ["Ga", 0.6675, 0.1654, 0.5162], ["Ga", 0.8339, 0.4986, 0.5122], ["Ga", 0.0042, 0.836, 0.5144], ["Ga", 0.9984, 0.3328, 0.5163], ["N", 0.0, 0.5, 0.5023], ["N", 0.1667, 0.8333, 0.5023], ["N", 0.0, 0.0, 0.5023], ["N", 0.1667, 0.3333, 0.5023], ["N", 0.3333, 0.6667, 0.5023], ["N", 0.3333, 0.1667, 0.5023], ["N", 0.5, 0.5, 0.5023], ["N", 0.6667, 0.8333, 0.5023], ["N", 0.5, 0.0, 0.5023], ["N", 0.6667, 0.3333, 0.5023], ["N", 0.8333, 0.6667, 0.5023], ["N", 0.8333, 0.1667, 0.5023], ["Ga", 0.0, 0.5, 0.4627], ["Ga", 0.1667, 0.8333, 0.4627], ["Ga", 0.0, 0.0, 0.4627], ["Ga", 0.1667, 0.3333, 0.4627], ["Ga", 0.3333, 0.6667, 0.4627], ["Ga", 0.3333, 0.1667, 0.4627], ["Ga", 0.5, 0.5, 0.4627], ["Ga", 0.6667, 0.8333, 0.4627], ["Ga", 0.5, 0.0, 0.4627], ["Ga", 0.6667, 0.3333, 0.4627], ["Ga", 0.8333, 0.6667, 0.4627], ["Ga", 0.8333, 0.1667, 0.4627], ["N", 0.1667, 0.6667, 0.4497], ["N", 0.3333, 1.0, 0.4497], ["N", 0.1667, 0.1667, 0.4497], ["N", 0.3333, 0.5, 0.4497], ["N", 0.5, 0.8333, 0.4497], ["N", 0.5, 0.3333, 0.4497], ["N", 0.6667, 0.6667, 0.4497], ["N", 0.8333, 1.0, 0.4497], ["N", 0.6667, 0.1667, 0.4497], ["N", 0.8333, 0.5, 0.4497], ["N", 0.0, 0.8333, 0.4497], ["N", 1.0, 0.3333, 0.4497], ["Ga", 0.1667, 0.6667, 0.4101], ["Ga", 0.3333, 1.0, 0.4101], ["Ga", 0.1667, 0.1667, 0.4101], ["Ga", 0.3333, 0.5, 0.4101], ["Ga", 0.5, 0.8333, 0.4101], ["Ga", 0.5, 0.3333, 0.4101], ["Ga", 0.6667, 0.6667, 0.4101], ["Ga", 0.8333, 1.0, 0.4101], ["Ga", 0.6667, 0.1667, 0.4101], ["Ga", 0.8333, 0.5, 0.4101], ["Ga", 0.0, 0.8333, 0.4101], ["Ga", 1.0, 0.3333, 0.4101], ["N", 0.0, 0.5, 0.3971], ["N", 0.1667, 0.8333, 0.3971], ["N", 0.0, 0.0, 0.3971], ["N", 0.1667, 0.3333, 0.3971], ["N", 0.3333, 0.6667, 0.3971], ["N", 0.3333, 0.1667, 0.3971], ["N", 0.5, 0.5, 0.3971], ["N", 0.6667, 0.8333, 0.3971], ["N", 0.5, 0.0, 0.3971], ["N", 0.6667, 0.3333, 0.3971], ["N", 0.8333, 0.6667, 0.3971], ["N", 0.8333, 0.1667, 0.3971], ["Ga", 0.0, 0.5, 0.3575], ["Ga", 0.1667, 0.8333, 0.3575], ["Ga", 0.0, 0.0, 0.3575], ["Ga", 0.1667, 0.3333, 0.3575], ["Ga", 0.3333, 0.6667, 0.3575], ["Ga", 0.3333, 0.1667, 0.3575], ["Ga", 0.5, 0.5, 0.3575], ["Ga", 0.6667, 0.8333, 0.3575], ["Ga", 0.5, 0.0, 0.3575], ["Ga", 0.6667, 0.3333, 0.3575], ["Ga", 0.8333, 0.6667, 0.3575], ["Ga", 0.8333, 0.1667, 0.3575], ["N", 0.1667, 0.6667, 0.3446], ["N", 0.3333, 1.0, 0.3446], ["N", 0.1667, 0.1667, 0.3446], ["N", 0.3333, 0.5, 0.3446], ["N", 0.5, 0.8333, 0.3446], ["N", 0.5, 0.3333, 0.3446], ["N", 0.6667, 0.6667, 0.3446], ["N", 0.8333, 1.0, 0.3446], ["N", 0.6667, 0.1667, 0.3446], ["N", 0.8333, 0.5, 0.3446], ["N", 0.0, 0.8333, 0.3446], ["N", 1.0, 0.3333, 0.3446], ["H", 0.3333, 1.0, 0.324], ["H", 0.1667, 0.1667, 0.324], ["H", 0.3333, 0.5, 0.324], ["H", 0.5, 0.8333, 0.324], ["H", 0.6667, 0.6667, 0.324], ["H", 0.6667, 0.1667, 0.324], ["H", 0.8333, 0.5, 0.324], ["H", 0.0, 0.8333, 0.324], ["H", 1.0, 0.3333, 0.324], ["Ga", 0.0097, 0.4989, 0.9988], ["Ga", 0.1756, 0.837, 0.9972], ["Ga", 0.9924, 0.9955, 0.997], ["Ga", 0.1837, 0.3358, 0.9984], ["Ga", 0.35, 0.6786, 0.9999], ["Ga", 0.3415, 0.1608, 0.9976], ["Ga", 0.4701, 0.4848, 0.9981], ["Ga", 0.6732, 0.8393, 0.0049], ["Ga", 0.5304, 0.019, 0.999], ["Ga", 0.6677, 0.3381, 0.0085], ["Ga", 0.8351, 0.6684, 0.9975], ["Ga", 0.8201, 0.1613, 0.9991], ["N", 0.1744, 0.6698, 0.0114], ["N", 0.3468, 0.0001, 0.0117], ["N", 0.1704, 0.1596, 0.0108], ["N", 0.3304, 0.5083, 0.0158], ["N", 0.5101, 0.8452, 0.0142], ["N", 0.4981, 0.3357, 0.0129], ["N", 0.6584, 0.66, 0.0096], ["N", 0.8357, 0.0052, 0.0146], ["N", 0.6739, 0.1795, 0.0179], ["N", 0.8404, 0.5041, 0.0121], ["N", 0.0025, 0.8319, 0.0117], ["N", 0.003, 0.3252, 0.0103], ["Ga", 0.1685, 0.6681, 0.0514], ["Ga", 0.3353, 0.9998, 0.0513], ["Ga", 0.1665, 0.1649, 0.051], ["Ga", 0.3324, 0.501, 0.0536], ["Ga", 0.4998, 0.8348, 0.0532], ["Ga", 0.4968, 0.3331, 0.0531], ["Ga", 0.6651, 0.6642, 0.0517], ["Ga", 0.8354, 0.0021, 0.0533], ["Ga", 0.667, 0.1657, 0.0553], ["Ga", 0.8371, 0.5029, 0.0528], ["Ga", 0.0015, 0.8342, 0.0512], ["Ga", 0.0008, 0.3313, 0.051], ["N", 0.0, 0.5, 0.0655], ["N", 0.1667, 0.8333, 0.0655], ["N", 0.0, 0.0, 0.0655], ["N", 0.1667, 0.3333, 0.0655], ["N", 0.3333, 0.6667, 0.0655], ["N", 0.3333, 0.1667, 0.0655], ["N", 0.5, 0.5, 0.0655], ["N", 0.6667, 0.8333, 0.0655], ["N", 0.5, 0.0, 0.0655], ["N", 0.6667, 0.3333, 0.0655], ["N", 0.8333, 0.6667, 0.0655], ["N", 0.8333, 0.1667, 0.0655], ["Ga", 0.0, 0.5, 0.1051], ["Ga", 0.1667, 0.8333, 0.1051], ["Ga", 0.0, 0.0, 0.1051], ["Ga", 0.1667, 0.3333, 0.1051], ["Ga", 0.3333, 0.6667, 0.1051], ["Ga", 0.3333, 0.1667, 0.1051], ["Ga", 0.5, 0.5, 0.1051], ["Ga", 0.6667, 0.8333, 0.1051], ["Ga", 0.5, 0.0, 0.1051], ["Ga", 0.6667, 0.3333, 0.1051], ["Ga", 0.8333, 0.6667, 0.1051], ["Ga", 0.8333, 0.1667, 0.1051], ["N", 0.1667, 0.6667, 0.1181], ["N", 0.3333, 1.0, 0.1181], ["N", 0.1667, 0.1667, 0.1181], ["N", 0.3333, 0.5, 0.1181], ["N", 0.5, 0.8333, 0.1181], ["N", 0.5, 0.3333, 0.1181], ["N", 0.6667, 0.6667, 0.1181], ["N", 0.8333, 1.0, 0.1181], ["N", 0.6667, 0.1667, 0.1181], ["N", 0.8333, 0.5, 0.1181], ["N", 0.0, 0.8333, 0.1181], ["N", 1.0, 0.3333, 0.1181], ["Ga", 0.1667, 0.6667, 0.1577], ["Ga", 0.3333, 1.0, 0.1577], ["Ga", 0.1667, 0.1667, 0.1577], ["Ga", 0.3333, 0.5, 0.1577], ["Ga", 0.5, 0.8333, 0.1577], ["Ga", 0.5, 0.3333, 0.1577], ["Ga", 0.6667, 0.6667, 0.1577], ["Ga", 0.8333, 1.0, 0.1577], ["Ga", 0.6667, 0.1667, 0.1577], ["Ga", 0.8333, 0.5, 0.1577], ["Ga", 0.0, 0.8333, 0.1577], ["Ga", 1.0, 0.3333, 0.1577], ["N", 0.0, 0.5, 0.1706], ["N", 0.1667, 0.8333, 0.1706], ["N", 0.0, 0.0, 0.1706], ["N", 0.1667, 0.3333, 0.1706], ["N", 0.3333, 0.6667, 0.1706], ["N", 0.3333, 0.1667, 0.1706], ["N", 0.5, 0.5, 0.1706], ["N", 0.6667, 0.8333, 0.1706], ["N", 0.5, 0.0, 0.1706], ["N", 0.6667, 0.3333, 0.1706], ["N", 0.8333, 0.6667, 0.1706], ["N", 0.8333, 0.1667, 0.1706], ["Ga", 0.0, 0.5, 0.2102], ["Ga", 0.1667, 0.8333, 0.2102], ["Ga", 0.0, 0.0, 0.2102], ["Ga", 0.1667, 0.3333, 0.2102], ["Ga", 0.3333, 0.6667, 0.2102], ["Ga", 0.3333, 0.1667, 0.2102], ["Ga", 0.5, 0.5, 0.2102], ["Ga", 0.6667, 0.8333, 0.2102], ["Ga", 0.5, 0.0, 0.2102], ["Ga", 0.6667, 0.3333, 0.2102], ["Ga", 0.8333, 0.6667, 0.2102], ["Ga", 0.8333, 0.1667, 0.2102], ["N", 0.1667, 0.6667, 0.2232], ["N", 0.3333, 1.0, 0.2232], ["N", 0.1667, 0.1667, 0.2232], ["N", 0.3333, 0.5, 0.2232], ["N", 0.5, 0.8333, 0.2232], ["N", 0.5, 0.3333, 0.2232], ["N", 0.6667, 0.6667, 0.2232], ["N", 0.8333, 1.0, 0.2232], ["N", 0.6667, 0.1667, 0.2232], ["N", 0.8333, 0.5, 0.2232], ["N", 0.0, 0.8333, 0.2232], ["N", 1.0, 0.3333, 0.2232], ["H", 0.3333, 1.0, 0.2438], ["H", 0.1667, 0.1667, 0.2438], ["H", 0.3333, 0.5, 0.2438], ["H", 0.5, 0.8333, 0.2438], ["H", 0.6667, 0.6667, 0.2438], ["H", 0.6667, 0.1667, 0.2438], ["H", 0.8333, 0.5, 0.2438], ["H", 0.0, 0.8333, 0.2438], ["H", 1.0, 0.3333, 0.2438], ["O", 0.921, 0.5781, 0.9067], ["La", 0.1155, 0.1664, 0.6237], ["La", 0.5744, 0.8905, 0.7381], ["La", 0.0079, 0.9459, 0.6822], ["O", 0.1268, 0.3093, 0.7942], ["La", 0.3871, 0.9018, 0.8198], ["O", 0.1851, 0.8514, 0.9604], ["O", 0.1478, 0.7524, 0.8041], ["O", 0.0589, 0.106, 0.8414], ["O", 0.6979, 0.1531, 0.7312], ["Zr", 0.9559, 0.1817, 0.8173], ["O", 0.1188, 0.6357, 0.7213], ["N", 0.8477, 0.0502, 0.787], ["O", 0.1734, 0.3913, 0.6062], ["La", 0.6134, 0.6914, 0.9394], ["O", 0.4128, 0.1669, 0.9621], ["O", 0.0039, 0.1609, 0.6647], ["N", 0.0055, 0.9328, 0.6075], ["La", 0.3029, 0.3005, 0.6857], ["La", 0.7056, 0.1838, 0.781], ["O", 0.5364, 0.5232, 0.6079], ["O", 0.069, 0.8126, 0.8618], ["O", 0.4135, 0.5552, 0.9112], ["O", 0.8264, 0.7557, 0.8243], ["La", 0.9401, 0.6118, 0.6908], ["O", 0.1461, 0.4485, 0.8525], ["La", 0.5954, 0.7023, 0.6865], ["La", 0.8933, 0.9026, 0.7493], ["O", 0.6315, 0.9021, 0.9184], ["O", 0.0076, 0.482, 0.9621], ["O", 0.7028, 0.2199, 0.9105], ["N", 0.0159, 0.0171, 0.9031], ["La", 0.5657, 0.3002, 0.626], ["O", 0.5206, 0.9321, 0.7814], ["O", 0.06, 0.1071, 0.7203], ["O", 0.0205, 0.4462, 0.6794], ["La", 0.6959, 0.1841, 0.8598], ["La", 0.7733, 0.7746, 0.6224], ["O", 0.2211, 0.0944, 0.6593], ["N", 0.6478, 0.7424, 0.76], ["Zr", 0.3962, 0.3057, 0.9386], ["La", 0.1175, 0.7721, 0.7551], ["O", 0.8947, 0.6772, 0.772], ["La", 0.5719, 0.4697, 0.8822], ["La", 0.0671, 0.6009, 0.873], ["O", 0.1438, 0.0037, 0.7708], ["N", 0.2631, 0.7546, 0.5996], ["La", 0.9177, 0.1982, 0.7033], ["La", 0.0055, 0.8321, 0.936], ["La", 0.6219, 0.5119, 0.7545], ["La", 0.2211, 0.2451, 0.7562], ["La", 0.531, 0.0322, 0.9329], ["Zr", 0.2228, 0.5547, 0.6994], ["La", 0.0767, 0.9281, 0.8151], ["La", 0.382, 0.6101, 0.6243], ["La", 0.8025, 0.4283, 0.9385], ["O", 0.5921, 0.4519, 0.9319], ["La", 0.2672, 0.0045, 0.8805], ["N", 0.8128, 0.4123, 0.5999], ["La", 0.8577, 0.5575, 0.812], ["N", 0.7031, 0.1993, 0.6551], ["O", 0.7987, 0.7279, 0.6662], ["O", 0.7734, 0.9314, 0.7099], ["O", 0.418, 0.4039, 0.7855], ["O", 0.7777, 0.0304, 0.8475], ["O", 0.4695, 0.9794, 0.8736], ["O", 0.5187, 0.049, 0.6075], ["N", 0.8468, 0.1324, 0.61], ["O", 0.4008, 0.4143, 0.8479], ["O", 0.6134, 0.8404, 0.6521], ["La", 0.8928, 0.0985, 0.9304], ["O", 0.6806, 0.4047, 0.8486], ["O", 0.4552, 0.7386, 0.8334], ["O", 0.7316, 0.4734, 0.7157], ["N", 0.3468, 0.5314, 0.6681], ["O", 0.1891, 0.3889, 0.7197], ["O", 0.4119, 0.7237, 0.7111], ["O", 0.2984, 0.0573, 0.8352], ["O", 0.6161, 0.8265, 0.602], ["O", 0.9924, 0.8069, 0.7194], ["O", 0.8163, 0.6454, 0.9607], ["La", 0.6704, 0.83, 0.8052], ["O", 0.6864, 0.7082, 0.893], ["La", 0.2299, 0.918, 0.6287], ["La", 0.3019, 0.4973, 0.8171], ["N", 0.3172, 0.3879, 0.968], ["O", 0.0731, 0.3273, 0.9152], ["O", 0.8637, 0.3029, 0.819], ["O", 0.422, 0.2998, 0.7258], ["La", 0.8729, 0.8891, 0.8685], ["La", 0.1754, 0.2772, 0.8791], ["La", 0.4786, 0.7647, 0.8817], ["O", 0.0927, 0.7936, 0.6622], ["O", 0.4186, 0.6992, 0.9646], ["O", 0.5661, 0.1319, 0.8195], ["N", 0.9223, 0.9601, 0.9617], ["La", 0.476, 0.2883, 0.8189], ["O", 0.3327, 0.1691, 0.6067], ["Zr", 0.6605, 0.0266, 0.6304], ["O", 0.677, 0.3893, 0.787], ["La", 0.9335, 0.3524, 0.6337], ["La", 0.5988, 0.2573, 0.7012], ["La", 0.2217, 0.5412, 0.9367], ["N", 0.6823, 0.0954, 0.969], ["N", 0.3595, 0.2371, 0.8996], ["O", 0.518, 0.346, 0.6669], ["O", 0.2558, 0.708, 0.8992]]}, "definitions": "The barrier for holes is the channel's valence edge less the insulator's, and that for electrons is the insulator's conduction edge less the channel's. By our own rule, the glass's valence edge passes over one filled level for every 20 anions, which in oxides usually puts it 0.2 to 0.7 eV under the highest, and with nitrogen can put it further. Its conduction edge passes over up to as many empty levels that are spread over fewer than ten atoms.", "run_times": ["r²SCAN and HSE06 on the channel's crystal (4 atoms): 11 s on 16 vCPUs (Intel Xeon).", "melt, quench and vibrations of the glass with PET-MAD, 6 runs (94 atoms): 1,153 to 1,709 s each on 4 vCPUs (AMD EPYC).", "r²SCAN relaxation of the glass in the DFT code, 6 runs (94 atoms): 310 to 923 s each on 16 vCPUs (Intel Xeon).", "levels of the glass in the DFT code, once with HSE06 and twice with dielectric-dependent PBE0, 6 runs (94 atoms): 392 to 579 s each on 16 vCPUs (Intel Xeon).", "melt and quench of the insulator on the channel with PET-MAD, 10 runs (275 atoms): 778 to 1,650 s each on 16 vCPUs (AMD EPYC, Intel Xeon).", "r²SCAN relaxation of the stack in the DFT code, 10 runs (365 atoms): 653 to 1,180 s each on 16 vCPUs (AMD EPYC, Intel Xeon)."]}